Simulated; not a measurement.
{"formula": "Rb2LiUTe4", "space_group": "P2/m", "property": "electric field gradients and quadrupole couplings", "method": {"name": "r²SCAN+rVV10", "program": "dft", "known_error": "In our tests on 74 crystals, none a known magnet or with a U, 83 quadrupole couplings lay typically 10% from the measured ones, but small ones can be far off, and in four salts with nearly degenerate d orbitals Fe's Mössbauer splittings were mostly 1.6 to 3 times too large."}, "notes": ["The gradients are for atoms at rest. Vzz is the tensor's principal value of largest size. A coupling is the size of eQVzz/h, for the isotope's tabulated quadrupole moment Q (Stone, IAEA, INDC(NDS)-0833, 2021). A site's number counts its element's sites in the structure's order.", "Spin–orbit coupling is left out, which can move the gradients at and beside U and Te. In our tests it moved some heavy elements' by next to nothing, and Bi's in Bi₂Se₃ by over half.", "The gradients are those of the magnetic state, whose order, uneven filling of the orbitals or slight distortion can give a site a gradient or an asymmetry that the structure's symmetry forbids. Where it makes a site's atoms differ, the largest is given. An NQR line leaves out the hyperfine field of that order, which would split it.", "The remaining notes are on the crystal's structure and ground state.", "A partly filled 5f shell has several states in r²SCAN, and a calculation can end in one that is up to 0.1 eV per atom above the lowest, with another gap and another ranking of the magnetic orders.", "The ground state's moments on uranium are the spins alone, without the orbital moments that spin–orbit coupling brings. The real moments on uranium, and their order, may be quite different, or they may vanish.", "r²SCAN+rVV10 can choose the wrong magnetic order, or give one to a crystal that really has none."], "caution": "The crystal's structure or ground state is in some doubt; see the notes after the results.", "values": {"sites": {"Rb1": {"Vzz_1e21_V_per_m2": -3.59, "asymmetry": 0.07, "isotope": "87Rb", "quadrupole_coupling_size_MHz": 11.6, "highest_NQR_line_MHz": 5.81}, "Rb2": {"Vzz_1e21_V_per_m2": -4.27, "asymmetry": 0.4, "isotope": "87Rb", "quadrupole_coupling_size_MHz": 13.8, "highest_NQR_line_MHz": 7.07}, "Li": {"Vzz_1e21_V_per_m2": 0.014, "asymmetry": 0.27, "Vzz_axis": "at 31° to its shortest bond (to Te)", "isotope": "7Li", "quadrupole_coupling_size_MHz": 0.013, "highest_NQR_line_MHz": 0.007}, "U": {"Vzz_1e21_V_per_m2": null}, "Te1": {"Vzz_1e21_V_per_m2": 2.49, "asymmetry": 0.56}, "Te2": {"Vzz_1e21_V_per_m2": -8.96, "asymmetry": 0.23}}}, "structure": {"cell": {"a": 7.592, "b": 4.564, "c": 8.712, "beta": 107.35}, "sites": [["Rb", "1a", 0, 0, 0], ["Rb", "1e", 0.5, 0.5, 0], ["Li", "1f", 0, 0.5, 0.5], ["U", "1g", 0.5, 0, 0.5], ["Te", "2m", 0.2448, 0, 0.6937], ["Te", "2n", 0.2717, 0.5, 0.3051]], "relaxed_in": "r²SCAN+rVV10", "starting_structure": "a calculated one from the Alexandria database"}, "ground_state": {"method": "r²SCAN+rVV10", "program": "dft", "energy_above_hull_meV_per_atom": 90, "magnetic_order": "antiferromagnetic"}, "notes_on_the_results": {"notes": ["In 10²¹ V/m², Vzz comes out as −21.1 (asymmetry 0.73) at U. That isn't given as a value, since the f shell may be partly filled, and this calculation can't be relied on for which of its orbitals are filled.", "The remaining notes are on the crystal's structure and ground state.", "In r²SCAN+rVV10, a gap as narrow as this crystal's is often half the real one, or less."]}, "run_times": {"this_property": ["r²SCAN+rVV10 single point with electric field gradients (16 atoms, 72 k-points, spin-polarised): 83 s on 16 vCPUs (Intel Xeon)."]}}